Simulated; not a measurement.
{"formula": "KNaEuNbO5", "space_group": "P4/nmm", "property": "lattice thermal conductivity", "of": {"temperature_K": 600}, "method": {"name": "the phonons' Boltzmann equation with three-phonon, four-phonon and isotope scattering but none by spins, and wave-like tunnelling between branches, on forces from r²SCAN", "program": "The DFT code, phono3py 4.13 and FourPhonon 1.3, with our own scripts for the force constants", "known_error": "In our tests near 300 K, some in PBEsol, crystals that were too anharmonic for this method or had imaginary modes came out at 0.3 to 4 times the measured value."}, "notes": ["The crystal is taken as perfectly ordered, and any mixing of its elements on one kind of site, as in a solid solution, would usually lower the conductivity, and greatly if their masses differ widely.", "The forces are those of the antiferromagnetic state that was calculated, at 0 K. Heat that the spins carry is left out, and so is their scattering of phonons. That scattering would lower the lattice's part, above all where the spins are disordered. In our test at 300 K, MnF₂, MnO and MnTe, and NiO and Fe₂O₃ with a U, came out at 0.7 to 1.4 times their measured conductivities, but Cr₂O₃ at 3.4 times.", "An element's sites are numbered in the order in which the structure lists them.", "Wavevectors q are in the reciprocal axes of the conventional cell.", "The remaining notes are on the crystal's structure and ground state.", "r²SCAN puts Eu's filled 4f levels too high, which narrows the gap of a compound of divalent Eu or closes it, and its volume can be 5% too small. It also binds trivalent Eu too weakly, by about 0.6 eV for each Eu atom beyond its usual error, in our test against measurement.", "Beside the open 4f shell of trivalent Ce, Eu or Yb, the gap in r²SCAN usually opens at the 4f levels, and was 4 to 8 times too narrow in our tests on five oxides.", "r²SCAN can choose the wrong magnetic order, or give one to a crystal that really has none."], "caution": "Some of these results are doubtful; see the notes after them.", "values": {"conductivity_W_per_m_K": null}, "structure": {"origin_choice": 2, "cell": {"a": 5.676, "c": 8.217}, "sites": [["K", "2a", 0.75, 0.25, 0], ["Na", "2c", 0.25, 0.25, 0.2422], ["Eu", "2b", 0.75, 0.25, 0.5], ["Nb", "2c", 0.25, 0.25, 0.741], ["O", "2c", 0.25, 0.25, 0.9652], ["O", "8j", 0.0184, 0.0184, 0.6691]], "relaxed_in": "r²SCAN", "starting_structure": "a calculated one from the Materials Project"}, "ground_state": {"method": "r²SCAN", "program": "dft", "energy_above_hull_meV_per_atom": 0, "magnetic_order": "antiferromagnetic"}, "notes_on_the_results": {"notes": ["The conductivity isn't settled, since at 600 K the calculated widths of its phonons are on average 9.1% of their frequencies, and we trust this perturbation theory only up to 8%. The fitted force constants give no imaginary phonon.", "The solution itself came to 1.67 W/(m K), as a mean over directions. That and the figures below may be far off, and count as no values. In our tests, crystals that were too anharmonic mostly came out at 0.4 to 0.9 times their measured conductivities, but CuI at 4 times. The force constants were fitted to the forces in 66 randomly displaced supercells, with Born charges found by perturbation theory with PBEsol+U, on the crystal as relaxed in that, with a U of 8.8 eV on Eu.", "By direction, the solution came to 1.81 W/(m K) in the plane of a and b, and 1.39 along c.", "The heat capacity is 2.65 MJ/(m³ K). In displacements as large as classical thermal motion's, the cubic forces are 23% of the harmonic ones. The strongest bonds set that figure, which says little of a loosely held atom. Over all the modes, most of which carry little heat, the phonons' widths are on average 9.1% of their frequencies. Four-phonon collisions make 22% of the scattering of those that carry the heat.", "Half of the heat is carried by phonons below 51 cm⁻¹, and nine tenths below 377, in a spectrum that reaches 833. Half is carried by free paths of over 7.8 nm, in modes that hold 0.57% of the heat capacity. Half is carried by phonons that are faster than 2.5 km/s, and half by those that live longer than 3.6 ps. These medians follow whichever modes still carry the heat, so more scattering can raise them.", "By frequency, in steps of 100 cm⁻¹ from zero, the shares of the heat are 72, 9, 5, 5, 3 and 3%, with 3% above 600. By branch, counted from the lowest at each wavevector, the first 6 carry 22, 21, 18, 2, 5 and 3%, and the other 48 together 28%.", "These are the 8 modes with the largest shares of the heat on this mesh of 405 wavevectors, each with its number of equivalent wavevectors, its frequency, speed and lifetime, and their joint share: branch 1 at q = (1/9, 0, 0), ×4, 16 cm⁻¹, 2.5 km/s, 42 ps, 6.0%; branch 3 at q = (1/9, 0, 1/5), ×8, 51 cm⁻¹, 4.6 km/s, 5.2 ps, 5.0%; branch 1 at q = (1/9, 0, 1/5), ×8, 27 cm⁻¹, 2.5 km/s, 13 ps, 3.6%; branch 2 at q = (1/9, 0, 0), ×4, 17 cm⁻¹, 2.6 km/s, 23 ps, 3.5%; branch 3 at q = (1/9, 0, 0), ×4, 40 cm⁻¹, 5.9 km/s, 4.2 ps, 3.2%; branch 3 at q = (0, 0, 1/5), ×2, 40 cm⁻¹, 4.6 km/s, 10 ps, 3.2%; branch 2 at q = (1/9, 0, 1/5), ×8, 32 cm⁻¹, 2.9 km/s, 8.2 ps, 3.0%; branch 2 at q = (2/9, 1/9, 0), ×8, 48 cm⁻¹, 3.6 km/s, 6.8 ps, 2.9%. The modes nearest Γ also stand for the longer waves that the mesh misses, so their shares, and those of the lowest frequencies, depend on the mesh. The four-phonon rates are sampled at random, so the lifetime and share of a mode that is scattered mostly that way can be far off.", "It would be 34% higher without four-phonon scattering, the same with one isotope of each element, and the same by relaxation times. Tunnelling between modes gives 31% of it, or 0.52 W/(m K), which is left out of the shares of the heat above. Our own correction for the longest sound waves, which phono3py's mesh samples poorly, gives 11% of the conductivity. In grains of 100 nm, whose walls scatter every phonon, it is 1.47 W/(m K), or 88% as much. That includes 0.52 W/(m K) of tunnelling, which was calculated again with the walls' scattering added to the modes' widths. Of the heat in those grains, tunnelling aside, half is carried below 63 cm⁻¹ and nine tenths below 420, and the lowest three branches carry 53%. With tunnelling, the conductivity within such a grain is 1.62 W/(m K) along a, 1.62 along b and 1.17 along c. Tunnelling isn't calculated again for the mean values without four-phonon scattering and with one isotope of each element, but is held at 0.52 W/(m K).", "By the fitted force constants, the lowest optical mode at Γ is 68 cm⁻¹, moving the atoms mostly along c, with 93% of its kinetic energy on K; and the lowest mode of the waves that double the cell, at M, is 26 cm⁻¹, moving the atoms mostly along c, with 65% of its kinetic energy on K and 18% on O (13% on O2). Under 40 cm⁻¹ the fit can be off by tens of cm⁻¹, and can hide a weak instability. A mode can be low because its atoms are heavy, so these shares needn't show which atom is held most loosely.", "At 600 K its phonons are strongly damped. Heat then also shifts their frequencies, which is left out, and can change the value by a third or more.", "A separate calculation of its harmonic spectrum, by frozen waves, found no imaginary mode at its own wavevectors.", "The remaining notes are on the crystal's structure and ground state.", "Its Eu has a moment of about 6 μB, which marks it as trivalent, or nearly so. The real trivalent ion has no moment in its ground state, since its orbital moment, which is left out here, cancels its spin. r²SCAN also puts its one empty majority-spin 4f level at or just above the Fermi level, which closes any real gap or makes it far too narrow."]}, "run_times": {"this_property": ["Drawing of randomly displaced supercells: 2 s on 4 vCPUs (AMD EPYC).", "r²SCAN single point, 70 runs (spin-polarised): from 18 s (54 atoms, 6 k-points) to 87 s (90 atoms, 12 k-points) on 16 vCPUs (AMD EPYC), summing to 49 min.", "PBEsol+U single point, 5 runs (18 atoms, spin-polarised): from 13 s (36 k-points) to 34 s (150 k-points) on 4 vCPUs (AMD EPYC), summing to 93 s.", "PBEsol+U search for the lowest filling of the orbitals, 2 runs (18 atoms, spin-polarised, light settings): 15 s (18 k-points) and 38 s (8 k-points) on 4 vCPUs (AMD EPYC).", "PBEsol+U relaxation (18 atoms, 36 k-points, spin-polarised, 7 steps): 38 s on 4 vCPUs (AMD EPYC).", "PBEsol+U single point with band energies, 2 runs (18 atoms, 150 k-points, spin-polarised): 17 s (bands at 23 k-points) and 18 s (bands at 43 k-points) on 16 vCPUs (AMD EPYC).", "PBEsol+U DFPT permittivity and Born charges with their ground state (18 atoms, 64 k-points, 64-point k-mesh for the field's response in a reduced basis, spin-polarised): 2.9 min on 16 vCPUs (AMD EPYC).", "phono3py and FourPhonon, phonon Boltzmann transport with three-phonon scattering and randomly sampled four-phonon processes, after a fit of force constants to given forces (18 atoms, 405 three-phonon q-points): 2.5 min on 16 vCPUs (AMD EPYC).", "Together these used 15 vCPU-hours."]}}